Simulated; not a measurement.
{"title": "A matched pair for the selective deposition of Ru: Ru(EtCp)(NC₄H₄), with no inhibitor, on Ru(0001) and on AlN", "precursor": "Ru(EtCp)(NC₄H₄) [(ethylcyclopentadienyl)(pyrrolyl)ruthenium]", "co-reactant": "H₂ [hydrogen]", "series": ["Selective deposition: each precursor, with no inhibitor, on two surfaces. The first is bare Ru(0001), and the second is AlN(0001), with NH₂ on three in four of the top Al atoms and NH₃ on the rest", "Selective deposition: Ru(EtCp)(NC₄H₄) [(ethylcyclopentadienyl)(pyrrolyl)ruthenium], with no inhibitor, on two surfaces. The first is bare Ru(0001), and the second is each member in turn"], "method": "Plane-wave PAW DFT, on periodic slabs. Learned potentials quenched any glass and proposed the poses and paths, and r²SCAN+rVV10 refined the lowest, so it gives the structures, bond lengths and charges. The other functionals' energies are single points on those structures, with hybrids only where the slab has a gap. A lower pose or path may exist, and only a few sorts of first reaction were searched.", "known_errors": "Such calculations failed our test of whether they predict a measured selectivity. A kinetic rule, which we fixed beforehand, turned their energies into a call of growth on one surface, on the other, or with no selectivity. It was right for 22 of 50 published cases (44%), where always saying “no selectivity” is right for 25. Of the 25 selective cases it got 6 and had 3 backwards, and it called 9 of the other 25 selective. Where all the functionals agreed it was right for 19 of 38. On 24 further cases it got 11, as does that same guess. This tests the slabs, the energies and that rule together, and says nothing of any one energy's accuracy. The simpler comparisons of rates that are given here weren't tested themselves, and neither they nor the methods' agreement should be read as a forecast of whether or where a film grows. Each surface is one small, ideal patch, which is taken to stay as it is. A rate is that of the most reactive site that was found, however scarce, so a face with few such sites can seem as reactive as one with many. Steps, grain boundaries, dirt, later reactions, the precursor's decomposition in the gas and the growth of nuclei are left out, so a ratio of first steps' rates isn't a film's selectivity. This method's transition states missed our check against measurements: r²SCAN+rVV10 put 18 of 19, mostly of small molecules on silicon and metals, lower against the gas than experiments do, and was off by 0.38 eV on average (76% of their mean size, or 3.7 decades in a rate at 250 °C), and rev-vdW-DF2 by 0.30 eV (59%). A second check judged r²SCAN+rVV10's mean errors by pass marks that we fixed beforehand. Its measurements are mostly of small molecules, and its desorptions mostly of weakly bound ones, near 200 K. The 55 free-energy barriers to desorption from metals were 22% off, mostly too high, which passes, but is no better than guessing one value for all (rev-vdW-DF2 was 30% off, mostly too low, and misses). Without Au and Ag r²SCAN+rVV10's error is 32%, which would miss. The 31 on bare oxides and graphite were 18% off, which passes (rev-vdW-DF2 was 29% off, and misses). The 20 prefactors of desorption were 1.5 decades off, mostly too high, which only just passes, but is no better than guessing one value for all. The 16 free-energy barriers to a first reaction on metals were 26% off, mostly too low, which misses (rev-vdW-DF2 was 26% off, mostly too low, and misses). The 14 free-energy barriers to a layer's decomposition on metals were 51% off, mostly too high, which misses, and is no better than guessing one value for all (rev-vdW-DF2 was 50% off, and misses). The worst was four times too high, in a perfect layer that left its fragments no free site, and 3 more layers gave no value. The 10 chances that a precursor reacts at a collision were 4.2 decades off, too high in 8, which misses, and is no better than guessing one value for all (rev-vdW-DF2 was 4.0 decades off, too high in 8, and misses). About half of those references are our estimates from the dose that saturates a face, whereas the calculation is for its best site. The 12 chances that H₂ or CH₄ reacts at a collision with a metal were 1.6 decades off, too high in 12, which passes (rev-vdW-DF2 was 1.0 decades off, too high in 10, and passes). The 43 full layers' densities were 27% off, which misses. On metals the outcome was right for 42 of 43 molecules that react on heating, and 18 of 27 that leave whole, which misses. Another 5 of its slowest cases hadn't ended. No rate was checked for a precursor of Mo, Ru or Hf, on a native oxide, or for any precursor on a layer.", "definitions": "Energies are electronic ones, in eV, with no zero-point term. A binding energy, a top and a reaction energy count from the surface and the molecule apart, and are negative where they lie lower. A reaction's top is its highest saddle, or what stands in for one, and its products may lie higher still. Its barrier is that top above the whole molecule's bound state, as it's given. No barrier was searched between that state and the gas or a path's start, so the desorption barrier is taken as the binding's size. A reaction's values are those of the site where its path was followed, and its product may lie lower at another. A table of the fastest reaction's rates takes each method's own fastest at each temperature. A star marks what is bound to the surface, and ·H a molecule or ligand that has taken up a hydrogen.", "rates": {"about": "Rates are by transition-state theory, from each named method's energies on r²SCAN+rVV10's structures, with a value for each temperature. The spread is the range of the methods' logarithms. rev-vdW-DF2 and optB88-vdW are close kin, so their agreement shows little. Gases are ideal, with their translation, rigid rotation, symmetry number and spin. Calculated vibrations are r²SCAN+rVV10's harmonic ones, of the whole molecule and of the surface's light atoms that it engages. A small imaginary one counts as real, and any under 50 cm⁻¹ is raised to that. Estimated vibrations come from a rule of ours, which turns a gas's rigid motions into soft vibrations and is fitted to calculated ones, so their prefactors are only typical ones. On 919 calculated states, most of them outside that fit, it misses the free energy's thermal part by 12% on average (about 13-fold in a rate at 280 °C), and by far more with bulky ligands, so it's shifted to match a like calculated state where there is one. Where H₂ meets a precursor's fragment, the estimate for a top or an added product is instead the median of the like calculated ones, which misses those by 7% on average. Every site is taken to cover 0.2 nm², to match the calculated one, to ignore its neighbours and to trap each molecule that strikes it while it's empty. Desorption follows from that by detailed balance. “At once” marks a constant over kT/h, about 10¹³ s⁻¹, where this theory fails and no spread is given. A reaction's rate is how fast an unreacted site is converted for good, if that were its only reaction. A product can fall back until its by-product leaves, or until a further step uses it up, which is assumed to take a second. Only the time that a site spends unreacted is counted, so a rate can exceed that step's. An H atom that splits off an arriving molecule on a metal is assumed not to return. The rate includes the wait for a molecule, so it can't exceed the collisions, and methods that all reach that limit may still differ on the barrier. Tunnelling, other conformers and a weakly bound molecule's free gliding are left out, so the spread isn't the whole error. These are single steps on an ideal face, and not rates of growth.", "celsius": [150, 250, 350], "pressures_Pa": {"precursor": 10, "co-reactant": 100}}, "surfaces": {"Ru(0001)": {"is": "bare Ru(0001)", "work_function_eV": {"r²SCAN+rVV10": 5.15}}, "AlN": {"is": "AlN(0001), with NH₂ on three in four of the top Al atoms and NH₃ on the rest", "note": "The slab is undoped, so the field of the crystal's spontaneous polarisation isn't screened by carriers. Its lowest empty level lies at its back, which narrows its gap and can take an adsorbate's electron.", "slab's_band_edges_from_the_vacuum_eV": {"r²SCAN+rVV10": {"highest_filled": -5.23, "lowest_empty": -2.35}, "HSE06-D3(BJ)": {"highest_filled": -5.87, "lowest_empty": -2.41}}}}, "precursor_on_the_clean_surfaces": {"Ru(0001)": {"cell": "1.01 nm², 64 atoms before the gas, 3×3 k-points and 510 eV", "doubts": ["Some of these results are doubtful; see the notes after them."], "whole_molecule": {"held_by": "3 bonds between its Ru and the face's Ru, 1 bond between its N and the face's Ru and 4 bonds between its C and the face's Ru", "shortest_distances_Å": {"its Ru to the face's Ru": 2.59, "its N to the face's Ru": 2.06, "its C to the face's Ru": 2.23}, "its_most_stretched_bond": "Ru–C, by 99%", "bader_charge_of_the_bound_molecule_e": -0.42, "binding_energy_eV": {"r²SCAN+rVV10": -4.36, "rev-vdW-DF2": -3.93, "optB88-vdW": -3.88, "spread": "0.48 eV (11%)"}, "vibrations": "calculated", "desorption": {"log10_prefactor_per_second_at_250_C": 18.6, "log10_rate_constant_per_second": {"r²SCAN+rVV10": [-33.1, -23.2, -16.5], "rev-vdW-DF2": [-28.1, -19.1, -13.1], "optB88-vdW": [-27.4, -18.6, -12.6], "spread": [5.7, 4.6, 3.9]}}}, "fastest_reaction_by_r²SCAN+rVV10_at_250_C": {"equation": "Ru(EtCp)(NC₄H₄) → C₁₁H₁₂NRu* + H*, by C–H scission", "doubts": ["Some of these results are doubtful; see the notes after them."], "sort": "scission of one of its C–H bonds", "lengths_at_its_top_Å": {"C–H, parting": 1.48}, "bader_charge_of_the_gas's_atoms_at_its_end_e": -0.92, "reaction_energy_eV": {"r²SCAN+rVV10": -4.1, "rev-vdW-DF2": -3.65, "optB88-vdW": -3.49, "spread": "0.61 eV (15%)"}, "vibrations": "calculated and estimated", "log10_prefactor_per_second_at_250_C": 13.3, "notes_on_the_results": {"doubts": ["By r²SCAN+rVV10 at 250 °C its H could return within a second, so its rate holds only if that H is carried off.", "On its path the molecule comes near its periodic image, so the values include that contact."]}}, "other_reactions": [{"equation": "Ru(EtCp)(NC₄H₄) → Ru(EtCp)* + NC₄H₄*", "doubts": ["Some of these results are doubtful; see the notes after them."], "r²SCAN+rVV10": {"reaction_energy_eV": -3.98}, "notes_on_the_results": {"doubts": ["At 250 °C its product mostly falls back.", "One of its bonds parts where no saddle was located, so its saddle is that of another stage.", "On its path the molecule comes near its periodic image, so the values include that contact."]}}], "notes_on_the_results": {"doubts": ["The bound molecule comes within 2.4 Å of its periodic image, so its energy includes that contact.", "The bound molecule has a bond far longer than in the gas (Ru–C, by 99%), so it's only loosely called whole. Its binding, and the barriers that count from it, are those of a molecule that has already opened or partly come apart."]}}, "AlN": {"cell": "1.00 nm², 144 atoms before the gas, 1×1 k-points and 510 eV", "whole_molecule": {"held_by": "3 hydrogen bonds between its N and the face's H", "shortest_distances_Å": {"its N to the face's H": 2.22}, "bader_charge_of_the_bound_molecule_e": 0.01, "binding_energy_eV": {"r²SCAN+rVV10": -0.8, "rev-vdW-DF2": -0.71, "optB88-vdW": -0.96, "HSE06-D3(BJ)": -0.84, "ωB97M-V": -0.89, "spread": "0.25 eV (31%)"}, "vibrations": "calculated", "desorption": {"log10_prefactor_per_second_at_250_C": 17.8, "log10_rate_constant_per_second": {"r²SCAN+rVV10": [9.5, 11.1, 12.2], "rev-vdW-DF2": [10.6, 12.0, 12.9], "optB88-vdW": [7.6, 9.6, 10.9], "HSE06-D3(BJ)": [9.0, 10.7, 11.8], "ωB97M-V": [8.4, 10.2, 11.4], "spread": [3.0, 2.4, 2.0]}}}, "fastest_reaction_by_r²SCAN+rVV10_at_250_C": {"equation": "N–H* + Ru(EtCp)(NC₄H₄) → N–Ru(EtCp)* + pyrrole", "sort": "exchange of its NC₄H₄ with the face's N–H", "lengths_at_its_top_Å": {"N–H, parting": 1.02, "H–N, forming": 2.07, "Ru–N, forming": 3.4}, "reaction_energy_with_the_by_product_in_the_gas_eV": {"r²SCAN+rVV10": 1.4, "rev-vdW-DF2": 1.3, "optB88-vdW": 1.09, "HSE06-D3(BJ)": 1.41, "spread": "0.32 eV (23%)"}, "the_same_with_the_product_settled_to_a_lower_form_which_the_rates_do_not_use_eV": {"r²SCAN+rVV10": -0.07, "rev-vdW-DF2": 0.0, "optB88-vdW": -0.22, "HSE06-D3(BJ)": -0.17, "spread": "0.22 eV"}, "desorption_barrier_of_the_by_product_eV": {"r²SCAN+rVV10": 0.58, "rev-vdW-DF2": 0.51, "optB88-vdW": 0.68, "HSE06-D3(BJ)": 0.57, "spread": "0.17 eV (29%)"}, "vibrations": "calculated", "log10_prefactor_per_second_at_250_C": 13.6}, "other_reactions": [{"equation": "N–H* + Ru(EtCp)(NC₄H₄) → N–Ru(NC₄H₄)* + EtCpH", "doubts": ["Some of these results are doubtful; see the notes after them."], "r²SCAN+rVV10": {"reaction_energy_with_the_by_product_in_the_gas_eV": 2.39}, "notes_on_the_results": {"doubts": ["Another proposed path, which might be lower, came to nothing in DFT.", "On its path the molecule comes near its periodic image, so the values include that contact."]}}]}}, "co_reactant_on_the_clean_surface": {"Ru(0001)": {"cell": "1.01 nm², 64 atoms before the gas, 3×3 k-points and 510 eV", "doubts": ["Some of these results are doubtful; see the notes after them."], "whole_molecule": {"held_by": "2 bonds between its H and the face's Ru", "shortest_distances_Å": {"its H to the face's Ru": 1.7}, "its_most_stretched_bond": "H–H, by 28%", "bader_charge_of_the_bound_molecule_e": -0.07, "binding_energy_eV": {"r²SCAN+rVV10": -0.68, "rev-vdW-DF2": -0.51, "optB88-vdW": -0.43, "spread": "0.25 eV (37%)"}, "vibrations": "calculated", "desorption": {"log10_prefactor_per_second_at_250_C": 14.7, "log10_rate_constant_per_second": {"r²SCAN+rVV10": [7.1, 8.5, 9.5], "rev-vdW-DF2": [9.1, 10.2, 10.9], "optB88-vdW": [10.1, 11.0, 11.6], "spread": [3.0, 2.5, 2.1]}}}, "fastest_reaction_by_r²SCAN+rVV10_at_250_C": {"equation": "H₂ → H* + H*", "doubts": ["Some of these results are doubtful; see the notes after them."], "sort": "scission of its H–H bond", "lengths_at_its_top_Å": {"H–H, parting": 1.17}, "bader_charge_of_the_gas's_atoms_at_its_end_e": -0.56, "barrier_eV": {"r²SCAN+rVV10": 0.02, "rev-vdW-DF2": 0.03, "optB88-vdW": 0.04, "spread": "0.02 eV"}, "top_eV": {"r²SCAN+rVV10": -0.66, "rev-vdW-DF2": -0.48, "optB88-vdW": -0.38, "spread": "0.28 eV (42%)"}, "reaction_energy_eV": {"r²SCAN+rVV10": -1.38, "rev-vdW-DF2": -1.17, "optB88-vdW": -1.04, "spread": "0.34 eV (25%)"}, "vibrations": "calculated", "notes_on_the_results": {"doubts": ["By r²SCAN+rVV10 at 250 °C its H could return within a second, so its rate holds only if that H is carried off."]}}, "log10_rate_of_the_fastest_reaction_per_site_per_second": {"r²SCAN+rVV10": [6.3, 6.2, 6.2], "rev-vdW-DF2": [6.3, 6.2, 6.2], "optB88-vdW": [6.3, 6.2, 6.2], "spread": [0.0, 0.0, 0.0]}, "notes_on_the_results": {"doubts": ["The bound molecule has a bond far longer than in the gas (H–H, by 28%), so it's only loosely called whole."]}}}, "co_reactant_on_what_the_precursor_leaves_at_250_C": {"AlN": {"the_fragment": "It's the product of N–H* + Ru(EtCp)(NC₄H₄) → N–Ru(EtCp)* + pyrrole. The fragment is taken as given. By r²SCAN+rVV10 at 250 °C and 10 Pa it forms at 10^-14.4 s⁻¹ for each site. That first reaction has doubts of its own. An atom that is called the face's may be the fragment's.", "cell": "1.00 nm², 160 atoms before the gas, 1×1 k-points and 510 eV", "doubts": ["Some of these results are doubtful; see the notes after them."], "whole_molecule": {"held_by": "no bond or hydrogen bond, going by distances", "shortest_distances_Å": {"its H to the face's N": 2.81}, "bader_charge_of_the_bound_molecule_e": 0.0, "binding_energy_eV": {"r²SCAN+rVV10": -0.08, "rev-vdW-DF2": -0.08, "optB88-vdW": -0.11, "HSE06-D3(BJ)": -0.09, "spread": "0.03 eV"}, "vibrations": "calculated", "desorption": {"log10_prefactor_per_second_at_250_C": 12.5, "log10_rate_constant_per_second": {"r²SCAN+rVV10": [12.7, 12.7, 12.6], "rev-vdW-DF2": [12.6, 12.6, 12.6], "optB88-vdW": [12.3, 12.4, 12.4], "HSE06-D3(BJ)": [12.5, 12.5, 12.5], "spread": [0.4, 0.3, 0.2]}}}, "fastest_reaction_by_r²SCAN+rVV10_at_250_C": {"equation": "Ru(EtCp)* + H₂ → RuH(EtCp)* + H*, with that H on an atom that held the fragment", "doubts": ["Some of these results are doubtful; see the notes after them."], "sort": "scission of its H–H bond across the fragment's bond to the face", "lengths_at_its_top_Å": {"H–H, parting": 1.91, "H–N, forming": 1.48, "Ru–H, forming": 1.58}, "bader_charge_of_the_gas's_atoms_at_its_end_e": 0.03, "vibrations": "calculated", "log10_prefactor_per_second_at_250_C": 10.2, "notes_on_the_results": {"doubts": ["By r²SCAN+rVV10 at 250 °C its product mostly falls back, so its rate rests on the assumed further step, and would be higher if that is quicker."]}}, "other_reactions": [{"equation": "Ru(EtCp)* + H₂ → RuH* + EtCpH", "doubts": ["Some of these results are doubtful; see the notes after them."], "r²SCAN+rVV10": {"reaction_energy_with_the_by_product_in_the_gas_eV": 3.27}, "notes_on_the_results": {"doubts": ["At 250 °C its product mostly falls back.", "A stretch of its way has no located saddle, and a higher one may lie there.", "Its rate has the by-product leave before the product takes its settled form. If the two go together, the reaction may last more readily than its rate says, by up to 4.4 decades in r²SCAN+rVV10 at 250 °C."]}}], "notes_on_the_results": {"doubts": ["D3's coefficients for Ru switch near these structures, by a step of about 0.14 eV for each such atom, so HSE06-D3(BJ)'s values are less sure."]}}}, "comparison": {"about": "These are calculated steps on ideal slabs, and no forecast of whether or where a film grows, even where the methods agree. A rule that we built on such steps called 22 of 50 published cases of selective deposition rightly (44%), where always saying “no selectivity” gets 25. What follows comes from the same states as the rates above. The precursor's uptake is how often an empty site gains it for at least a second. Where the bound molecule stays that long, every collision is assumed to count, less any that a calculated saddle before that state turns back. Otherwise it's the collisions times the chance of its likeliest reaction that leaves its central atom there. It has a range where a product can fall back or carry that atom off, or where the whole molecule, if it ignored its neighbours, would fill most sites but leaves within a second, as the further step that uses that state up takes a second or no time. Where r²SCAN+rVV10 has a by-product leave within that second, its calculated exit is the further step, and gives no range.", "log10_of_the_precursor's_uptake_on_Ru(0001)_over_that_on_AlN": {"r²SCAN+rVV10": [21.9, 18.6, 16.2], "rev-vdW-DF2": [22.5, 19.0, 16.6], "optB88-vdW": [18.4, 15.7, 13.8], "spread": [4.1, 3.3, 2.8]}, "at_250_C": "By r²SCAN+rVV10, on Ru(0001) the precursor binds by 4.4 eV and stays, and is assumed to be taken up at every collision, which is an upper limit, as any barrier on its way in is left out. On Ru(0001) its bound state already has a bond far longer than in the gas, and so is partly reacted. On AlN the precursor is taken up by reacting (N–H* + Ru(EtCp)(NC₄H₄) → N–Ru(EtCp)* + pyrrole), at under 10^-10 s⁻¹. On AlN part of that reaction's way has no calculated top, so the rate may be too high. Its calculated uptake is at least tenfold faster on Ru(0001) by all 3 methods."}}